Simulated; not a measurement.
{"formula": "Sr2Zn2In3", "space_group": "Cmcm", "property": "electric field gradients and quadrupole couplings", "method": {"name": "r²SCAN", "program": "dft", "known_error": "In our tests on 74 crystals, 83 quadrupole couplings of various elements lay typically 10% from the measured ones, and within 25% four times in five, though small ones can be far off."}, "notes": ["The gradients are for atoms at rest. Vzz is the tensor's principal value of largest size. A coupling is the size of eQVzz/h, for the isotope's tabulated quadrupole moment Q (Stone, IAEA, INDC(NDS)-0833, 2021). A site's number counts its element's sites in the structure's order.", "Spin–orbit coupling is left out, which can move the gradients at and beside In. In our tests it moved some heavy elements' by next to nothing, and Bi's in Bi₂Se₃ by over half."], "caution": "Some of these results are doubtful; see the notes after them.", "values": {"sites": {"Sr1": {"Vzz_1e21_V_per_m2": -1.41, "asymmetry": 0.48, "isotope": "87Sr", "quadrupole_coupling_size_MHz": 10.4, "highest_NQR_line_MHz": 1.7}, "Sr2": {"Vzz_1e21_V_per_m2": 3.1, "asymmetry": 0.14, "isotope": "87Sr", "quadrupole_coupling_size_MHz": 22.9, "highest_NQR_line_MHz": 3.81}, "Zn": {"Vzz_1e21_V_per_m2": -3.06, "asymmetry": 0.67, "isotope": "67Zn", "quadrupole_coupling_size_MHz": 9.04, "highest_NQR_line_MHz": 2.53}, "In1": {"Vzz_1e21_V_per_m2": -8.07, "asymmetry": 0.37, "Vzz_axis": "along a", "isotope": "115In", "quadrupole_coupling_size_MHz": 151, "highest_NQR_line_MHz": 24.8}, "In2": {"Vzz_1e21_V_per_m2": 8.77, "asymmetry": 0.63, "Vzz_axis": "along a", "isotope": "115In", "quadrupole_coupling_size_MHz": 164, "highest_NQR_line_MHz": 26.4}}}, "structure": {"cell": {"a": 4.758, "b": 20.774, "c": 7.697}, "sites": [["Sr", "4c", 0, 0.0539, 0.25], ["Sr", "4c", 0, 0.8348, 0.25], ["Zn", "8f", 0, 0.3181, 0.5769], ["In", "4c", 0, 0.2227, 0.25], ["In", "8f", 0, 0.4367, 0.0695]], "relaxed_in": "r²SCAN", "starting_structure": "a calculated one from the Alexandria database"}, "ground_state": {"method": "r²SCAN", "program": "dft", "energy_above_hull_meV_per_atom": 110, "magnetic_order": "none"}, "notes_on_the_results": {"notes": ["By Löwdin's projections, In1's p orbital along the axis of Vzz holds 1.06 electrons, and the two across it 0.92 each on average; In2's p orbital along the axis of Vzz holds 0.81 electrons, and the two across it 0.83 each on average. These counts move charge from anions to cations, so they compare only between sites with like neighbours, and to about 0.03 electron. In our tests an imbalance of under 0.2 electron followed the gradient poorly.", "At Sr1, Sr2 and Zn, a coarser mesh of k-points may change the gradient by up to a quarter, or by 0.04 × 10²¹ V/m² where it is small."]}, "run_times": {"this_property": ["r²SCAN single point with electric field gradients, 2 runs (14 atoms): 19 s (288 k-points) and 47 s (480 k-points) on 16 vCPUs (Intel Xeon).", "r²SCAN single point (14 atoms, 288 k-points): 31 s on 16 vCPUs (Intel Xeon).", "Together these used 26 vCPU-minutes."]}}